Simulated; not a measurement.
{"reaction": "BCl(OH)2 → BCl(OH) + OH", "what": "Loss of OH from chlorodihydroxyborane as a radical, in the gas", "ligands": {"OH": "hydroxo"}, "about": "Each species is calculated as one uncharged molecule in vacuum, in its lowest form found, whatever its form in a real solid, liquid or vapour. Molecules are chosen to fill series, and some have never been made.", "series": ["Loss of OH from MCl(OH)2 as a radical, in the gas", "Loss of X from BClX2 as a radical, in the gas", "Loss of OH from B(OH)2Z as a radical, in the gas", "Loss of OH from B(OH)ₙCl₃₋ₙ as a radical, in the gas"], "method": {"program": "The DFT code, in Gaussian basis sets, with all electrons and scalar relativity (X2C).", "structures": "Shapes, conformers and spins were searched with the learned potential OrbMol-v2. The lowest few of each spin were then relaxed in PBE0-D3(BJ), which also gave the harmonic vibrations. That used x2c-TZVPPall on C and H, and the energies' basis on other atoms.", "energies": "Single points on those structures, each with a search for lower electronic states, in x2c-TZVPPall (quadruple zeta from K on) with added diffuse functions, and with no counterpoise correction. Open shells are unrestricted, and so is a singlet where that lowers it. Each species has the spin that is lowest in ωB97M-V, which is the main method. ωB97M(2) is a double hybrid.", "CCSD(T)": "On restricted Hartree–Fock orbitals, in x2c-TZVPPall, plus MP2's change on going to x2c-QZVPPall with added diffuse functions. Hf to Hg instead have cc-pwCVTZ-PP and cc-pwCVQZ-PP, with core potentials. The valence is correlated, with any shells just under it, and the rest is frozen. It isn't extrapolated to a complete basis.", "thermal_terms": "An ideal gas at 1 bar, of rigid rotors with PBE0-D3(BJ)'s unscaled harmonic vibrations. The entropy of modes under about 100 cm⁻¹ is damped by Grimme's formula. Only one conformer counts, so entropies and free energies of floppy molecules are rough. All the methods share these terms, and the spin–orbit shift.", "charges_and_bond_orders": "Intrinsic charges and spin populations come from the DFT code's own form of intrinsic atomic orbitals, and bond orders are Wiberg–Mayer indices in similar orbitals.", "spin_orbit_coupling": "Only degenerate radicals' first-order lowering is counted, from their PBE0 orbitals, or for a free atom from the DFT code's built-in PBE atom."}, "check_against_measurements": "This reaction counts as unchecked, as the check had too few cases like it. On 36 measured main-group bond enthalpies (nearly all to H, halogens or alkyls, and none of them to Ga or In), ωB97M-V is off by a mean of 10 kJ/mol (3.1%), and passes the marks that were set beforehand.", "check_of_the_search": "Of 139 random reactions that were searched again, with 2.5 times the effort and other random starts, 0 of 263 species and 2 of 32 saddles came out over 4 kJ/mol lower. The largest fall in a barrier was 41 kJ/mol (13%). The reaction enthalpies moved by a mean of 0.1 kJ/mol (0.04%). That leaves out 1 whose repeat hadn't ended.", "products_less_reactants": {"enthalpy_at_298_K_kJ_per_mol": {"ωB97M-V": 619.1, "PBE0-D3(BJ)": 597.8, "r²SCAN-D4": 590.1, "ωB97M(2)": 616.5, "CCSD(T)": 611.9}, "agreement": "The 5 values agree on its sign. They span 29 kJ/mol, or 5% of ωB97M-V's.", "its_parts_kJ_per_mol": {"ωB97M-V electronic energy": 636.4, "spin–orbit shift": -0.8, "PBE0-D3(BJ) zero-point energy": -23.5, "heating to 298 K": 7.1}, "PBE0-D3(BJ)_entropy_at_298_K_J_per_mol_K": 169, "ωB97M-V_Gibbs_energy_at_1_bar_kJ_per_mol": {"298 K": 569, "500 K": 534, "700 K": 500}, "D3(BJ)_dispersion's_part_of_PBE0's_value_kJ_per_mol": 2.9}, "the_broken_bond_in_PBE0-D3(BJ)": {"ligand": "OH", "distances_Å": {"B–O": 1.349}, "bond_order": 1.15, "relaxed_force_constant_N_per_m": 666, "ligand's_intrinsic_charge_e": -0.19, "ligand's_Bader_charge_e": -0.78, "electronic_energy_to_part_the_unrelaxed_fragments_kJ_per_mol": 621, "their_relaxation_afterwards_kJ_per_mol": {"the rest": -7, "the ligand": 0}}, "ceilings_on_the_rate": {"method": "A rough ceiling, as no path was searched: the equilibrium constant, times the rate at which the two products would rejoin if every collision of hard spheres 5 Å across did so, and at most kT/h. A barrier to rejoining, a change of spin or the need to line up makes the real rate lower, perhaps by powers of ten. It's the forward rate alone, in the high-pressure limit, so a small molecule at a reactor's pressure can be far slower, and a surface far faster. The rates aren't checked against measurements, and an error of 10 kJ/mol changes one 8-fold at 300 °C. The methods share their entropies, whose error can be tenfold too, and isn't in the spread.", "200 °C": {"log10_of_the_rate_per_s": {"ωB97M-V": -49.5, "PBE0-D3(BJ)": -47.1, "r²SCAN-D4": -46.3, "ωB97M(2)": -49.2, "CCSD(T)": -48.7}, "spread_across_methods_in_powers_of_ten": 3.2, "in_ωB97M-V": {"set_by": "the products' parting", "ΔH_kJ_per_mol": 620, "log10_of_the_prefactor_of_exp(−ΔH/RT)_per_s": 19.0}}, "300 °C": {"log10_of_the_rate_per_s": {"ωB97M-V": -37.6, "PBE0-D3(BJ)": -35.6, "r²SCAN-D4": -34.9, "ωB97M(2)": -37.3, "CCSD(T)": -36.9}, "spread_across_methods_in_powers_of_ten": 2.6, "in_ωB97M-V": {"set_by": "the products' parting", "ΔH_kJ_per_mol": 620, "log10_of_the_prefactor_of_exp(−ΔH/RT)_per_s": 18.9}}, "400 °C": {"log10_of_the_rate_per_s": {"ωB97M-V": -29.2, "PBE0-D3(BJ)": -27.6, "r²SCAN-D4": -27.0, "ωB97M(2)": -29.0, "CCSD(T)": -28.6}, "spread_across_methods_in_powers_of_ten": 2.3, "in_ωB97M-V": {"set_by": "the products' parting", "ΔH_kJ_per_mol": 620, "log10_of_the_prefactor_of_exp(−ΔH/RT)_per_s": 18.9}}}, "species": [{"species": "BCl(OH)2", "name": "chlorodihydroxyborane", "formula": "H2BClO2", "spin": "singlet", "starts_relaxed": {"by the learned potential": 32, "by DFT, until clearly higher": 4}, "in_PBE0-D3(BJ)": {"bonds_to_the_centre": [{"ligand": "Cl", "count": 1, "distances_Å": {"B–Cl": 1.788}, "bond_order": 1.07, "relaxed_force_constant_N_per_m": 301, "ligand's_intrinsic_charge_e": -0.18}, {"ligand": "OH", "count": 2, "distances_Å": {"B–O": 1.349}, "bond_order": 1.15, "relaxed_force_constant_N_per_m": 666, "ligand's_intrinsic_charge_e": -0.19}], "angles_degrees": {"Cl–B–O": [121], "O–B–O": [119]}, "centre's_charge_e": {"intrinsic": 0.56, "Bader": 2.3}, "dipole_moment_D": 1.0, "highest_filled_level_eV": -9.3, "orbital_gap_eV": 8.86, "zero_point_energy_kJ_per_mol": 93.7, "entropy_at_298_K_J_per_mol_K": 282, "strongest_harmonic_infrared_bands_[cm⁻¹,km/mol]": [[561, 178], [1002, 290], [1267, 558], [1505, 290], [3931, 201]], "atoms_Å": "B 0.000 0.000 0.000; Cl -0.959 -0.671 -1.352; O 0.443 1.273 -0.038; H 0.193 1.740 -0.836; O 0.292 -0.758 1.076; H -0.059 -1.647 1.023"}}, {"species": "BCl(OH)", "name": "chloro(hydroxo)boron", "formula": "HBClO", "spin": "doublet", "⟨S²⟩_in_ωB97M-V": 0.752, "starts_relaxed": {"by the learned potential": 24, "by DFT, until clearly higher": 4}, "in_PBE0-D3(BJ)": {"bonds_to_the_centre": [{"ligand": "Cl", "count": 1, "distances_Å": {"B–Cl": 1.739}, "bond_order": 1.27, "relaxed_force_constant_N_per_m": 344, "ligand's_intrinsic_charge_e": -0.07}, {"ligand": "OH", "count": 1, "distances_Å": {"B–O": 1.335}, "bond_order": 1.3, "relaxed_force_constant_N_per_m": 689, "ligand's_intrinsic_charge_e": -0.15}], "angles_degrees": {"Cl–B–O": [122]}, "centre's_charge_e": {"intrinsic": 0.22, "Bader": 1.52}, "centre's_intrinsic_spin_population": 0.88, "dipole_moment_D": 2.01, "highest_filled_level_eV": -6.21, "orbital_gap_eV": 4.43, "zero_point_energy_kJ_per_mol": 47.6, "entropy_at_298_K_J_per_mol_K": 267, "strongest_harmonic_infrared_bands_[cm⁻¹,km/mol]": [[531, 86], [744, 140], [1044, 133], [1374, 314], [3898, 169]], "atoms_Å": "B 0.000 0.000 0.000; Cl -0.769 -1.068 -1.138; O -0.124 -0.158 1.319; H 0.351 0.499 1.832"}}, {"species": "OH", "name": "hydroxyl radical", "formula": "HO", "smiles": "[OH]", "spin": "doublet", "⟨S²⟩_in_ωB97M-V": 0.753}], "run_times": ["search over shapes, conformers and spins, with the learned potential OrbMol-v2, 3 runs (2 to 6 atoms): 14 to 28 s each on 4 vCPUs (AMD EPYC, Intel Xeon).", "PBE0-D3(BJ) relaxations and vibrations, in the DFT code, 3 runs (2 to 6 atoms): 5 to 78 s each on 4 vCPUs (AMD EPYC).", "single points in four functionals, with PBE0's charges and bond orders, in the DFT code, 3 runs (2 to 6 atoms): 8 to 31 s each on 4 vCPUs (AMD EPYC).", "CCSD(T) in a triple-zeta basis, and MP2 in a quadruple-zeta one, in the DFT code (6 atoms): 14 s on 8 vCPUs (AMD EPYC).", "CCSD(T) in a triple-zeta basis, and MP2 in a quadruple-zeta one, in the DFT code, 2 runs (2 to 4 atoms): 3 to 9 s each on 4 vCPUs (AMD EPYC).", "PBE0-D3(BJ) single points of the two unrelaxed fragments, in the DFT code (4 atoms): 6 s on 4 vCPUs (AMD EPYC)."]}